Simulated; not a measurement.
{"formula": "Zr2Ta4C3P3", "space_group": "C2/c", "property": "electric field gradients and quadrupole couplings", "method": {"name": "r²SCAN", "program": "dft", "known_error": "In our tests on 74 crystals, 83 quadrupole couplings of various elements lay typically 10% from the measured ones, and within 25% four times in five, though small ones can be far off."}, "notes": ["The gradients are for atoms at rest. Vzz is the tensor's principal value of largest size. A coupling is the size of eQVzz/h, for the isotope's tabulated quadrupole moment Q (Stone, IAEA, INDC(NDS)-0833, 2021). A site's number counts its element's sites in the structure's order.", "Spin–orbit coupling is left out, which can move the gradients at and beside Ta. In our tests it moved some heavy elements' by next to nothing, and Bi's in Bi₂Se₃ by over half."], "values": {"sites": {"Zr": {"Vzz_1e21_V_per_m2": -3.15, "asymmetry": 0.4, "isotope": "91Zr", "quadrupole_coupling_size_MHz": 13.4, "highest_NQR_line_MHz": 3.91}, "Ta1": {"Vzz_1e21_V_per_m2": -3.73, "asymmetry": 0.1, "Vzz_axis": "towards a neighbouring C", "isotope": "181Ta", "quadrupole_coupling_size_MHz": 286, "highest_NQR_line_MHz": 61.3}, "Ta2": {"Vzz_1e21_V_per_m2": -4.0, "asymmetry": 0.07, "Vzz_axis": "towards a neighbouring C", "isotope": "181Ta", "quadrupole_coupling_size_MHz": 307, "highest_NQR_line_MHz": 65.7}, "C1": {"Vzz_1e21_V_per_m2": 0.25, "asymmetry": 0.14}, "C2": {"Vzz_1e21_V_per_m2": 0.28, "asymmetry": 0.35}, "P1": {"Vzz_1e21_V_per_m2": 1.79, "asymmetry": 0.31}, "P2": {"Vzz_1e21_V_per_m2": 1.78, "asymmetry": 0.31}}}, "structure": {"cell": {"a": 10.004, "b": 5.78, "c": 12.186, "beta": 105.86}, "sites": [["Zr", "8f", 0.0468, 0.0819, 0.8941], ["Ta", "8f", 0.1163, 0.4143, 0.0984], ["Ta", "8f", 0.2184, 0.4181, 0.4017], ["C", "4c", 0.25, 0.25, 0], ["C", "8f", 0.0853, 0.2562, 0.5], ["P", "4e", 0, 0.5702, 0.25], ["P", "8f", 0.1736, 0.0903, 0.2505]], "relaxed_in": "r²SCAN", "starting_structure": "a calculated one from the Open Quantum Materials Database"}, "ground_state": {"method": "r²SCAN", "program": "dft", "energy_above_hull_meV_per_atom": 34, "magnetic_order": "none"}, "notes_on_the_results": {"notes": ["By Löwdin's projections, Ta1's d orbitals hold 3.92 electrons, and dxy + dx²−y² − (dxz + dyz)/2 − dz² is −0.04, with z along the axis of Vzz; Ta2's d orbitals hold 3.92 electrons, and dxy + dx²−y² − (dxz + dyz)/2 − dz² is −0.04, with z along the axis of Vzz. These counts move charge from anions to cations, so they compare only between sites with like neighbours, and to about 0.03 electron. A positive imbalance makes Vzz more positive, but uneven p orbitals, which aren't counted, often outweigh it.", "At Zr, C1, C2, P1 and P2, a coarser mesh of k-points may change the gradient by up to a quarter, or by 0.04 × 10²¹ V/m² where it is small."]}, "run_times": {"this_property": ["r²SCAN single point with electric field gradients, 2 runs (24 atoms): 22 s (288 k-points) and 33 s (605 k-points) on 16 vCPUs (AMD EPYC).", "r²SCAN single point (24 atoms, 288 k-points): 24 s on 16 vCPUs (AMD EPYC).", "Together these used 21 vCPU-minutes."]}}